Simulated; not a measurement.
{"series": "The ions of B(OH)X2, in the gas", "what_changes": "the ligand X", "about": "These values are gathered from the members' own records, and the series may have further members that aren't given here. A pair of members is compared in the methods that have both. The methods disagree on it if two put it in opposite orders, each by more than any stated margin, and it's otherwise too close to tell if one is within that margin. Signs are counted likewise. A percentage is null where the mean size is within the margin. Agreement between methods doesn't show that they're right.", "quantities": [{"quantity": "the vertical ionisation energy, in eV", "methods_and_checks": ["Single points in PySCF, in a triple-zeta basis with diffuse functions (quadruple zeta for CCSD(T)), on ωB97X-D3(BJ) structures, with a shared spin–orbit shift and, unless the value is vertical, zero-point energy. A member may never have been made. The check that follows covers only the members that are marked as within it. On 58 measured vertical ionisation energies of main-group molecules (all closed-shell, and mostly halides, hydrides and organics), ωB97M-V is off by a mean of 0.14 eV (1.3%), which passes the limit of 3% that was set beforehand, as do its trends."], "members": [{"member": "BH2(OH) (X = H)", "ωB97M-V": 11.94, "PBE0-D3(BJ)": 11.78, "r²SCAN-D4": 11.6, "B2GP-PLYP-D3(BJ)": 11.96, "CCSD(T)": 12.14}, {"member": "BMe2(OH) (X = Me)", "ωB97M-V": 10.83, "PBE0-D3(BJ)": 10.62, "r²SCAN-D4": 10.42, "B2GP-PLYP-D3(BJ)": 10.85, "CCSD(T)": 11.02}, {"member": "BF2(OH) (X = F)", "ωB97M-V": 13.85, "PBE0-D3(BJ)": 13.72, "r²SCAN-D4": 13.52, "B2GP-PLYP-D3(BJ)": 13.96, "CCSD(T)": 14.03}, {"member": "BCl2(OH) (X = Cl)", "ωB97M-V": 11.73, "PBE0-D3(BJ)": 11.46, "r²SCAN-D4": 11.27, "B2GP-PLYP-D3(BJ)": 11.76, "CCSD(T)": 11.87}], "agreement": {"margin": 0.05, "all methods": {"on_each_member's_sign": {"agree": 4, "disagree": 0}, "on_each_pair's_order": {"agree": 6, "disagree": 0}}, "PBE0-D3(BJ) against ωB97M-V": {"on_each_member's_sign": {"agree": 4, "disagree": 0}, "on_each_pair's_order": {"agree": 6, "disagree": 0}, "mean_difference": -0.192, "mean_absolute_difference_as_percent_of_the_mean_size": 1.6, "mean_absolute_difference_in_changes_between_members_as_percent_of_their_mean_size": 5.1}, "r²SCAN-D4 against ωB97M-V": {"on_each_member's_sign": {"agree": 4, "disagree": 0}, "on_each_pair's_order": {"agree": 6, "disagree": 0}, "mean_difference": -0.385, "mean_absolute_difference_as_percent_of_the_mean_size": 3.2, "mean_absolute_difference_in_changes_between_members_as_percent_of_their_mean_size": 5.0}, "B2GP-PLYP-D3(BJ) against ωB97M-V": {"on_each_member's_sign": {"agree": 4, "disagree": 0}, "on_each_pair's_order": {"agree": 6, "disagree": 0}, "mean_difference": 0.045, "mean_absolute_difference_as_percent_of_the_mean_size": 0.4, "mean_absolute_difference_in_changes_between_members_as_percent_of_their_mean_size": 3.0}, "CCSD(T) against ωB97M-V": {"on_each_member's_sign": {"agree": 4, "disagree": 0}, "on_each_pair's_order": {"agree": 6, "disagree": 0}, "mean_difference": 0.177, "mean_absolute_difference_as_percent_of_the_mean_size": 1.5, "mean_absolute_difference_in_changes_between_members_as_percent_of_their_mean_size": 2.0}}}, {"quantity": "the adiabatic ionisation energy, in eV", "methods_and_checks": ["Single points in PySCF, in a triple-zeta basis with diffuse functions (quadruple zeta for CCSD(T)), on ωB97X-D3(BJ) structures, with a shared spin–orbit shift and, unless the value is vertical, zero-point energy. A member may never have been made. Each ion has the lowest form that any start reached. Other isomers weren't searched for, and may lie lower. The check that follows covers only the members that are marked as within it. On 34 measured adiabatic ionisation energies of main-group molecules (mostly small hydrides, halides and alkyls, and none of Ga, In, Sn or Zn), ωB97M-V is off by a mean of 0.16 eV (1.6%), which passes the limit of 3% that was set beforehand, as do its trends."], "members": [{"member": "BH2(OH) (X = H)", "ωB97M-V": 10.95, "PBE0-D3(BJ)": 10.79, "r²SCAN-D4": 10.67, "B2GP-PLYP-D3(BJ)": 10.95, "CCSD(T)": 11.13}, {"member": "BMe2(OH) (X = Me)", "ωB97M-V": 9.89, "PBE0-D3(BJ)": 9.73, "r²SCAN-D4": 9.58, "B2GP-PLYP-D3(BJ)": 9.9, "CCSD(T)": 10.06}, {"member": "BF2(OH) (X = F)", "ωB97M-V": 12.87, "PBE0-D3(BJ)": 12.78, "r²SCAN-D4": 12.66, "B2GP-PLYP-D3(BJ)": 12.92, "CCSD(T)": 12.98}, {"member": "BCl2(OH) (X = Cl)", "ωB97M-V": 11.21, "PBE0-D3(BJ)": 11.03, "r²SCAN-D4": 10.95, "B2GP-PLYP-D3(BJ)": 11.21, "CCSD(T)": 11.36}], "agreement": {"margin": 0.05, "all methods": {"on_each_member's_sign": {"agree": 4, "disagree": 0}, "on_each_pair's_order": {"agree": 6, "disagree": 0}}, "PBE0-D3(BJ) against ωB97M-V": {"on_each_member's_sign": {"agree": 4, "disagree": 0}, "on_each_pair's_order": {"agree": 6, "disagree": 0}, "mean_difference": -0.148, "mean_absolute_difference_as_percent_of_the_mean_size": 1.3, "mean_absolute_difference_in_changes_between_members_as_percent_of_their_mean_size": 2.9}, "r²SCAN-D4 against ωB97M-V": {"on_each_member's_sign": {"agree": 4, "disagree": 0}, "on_each_pair's_order": {"agree": 6, "disagree": 0}, "mean_difference": -0.265, "mean_absolute_difference_as_percent_of_the_mean_size": 2.4, "mean_absolute_difference_in_changes_between_members_as_percent_of_their_mean_size": 3.5}, "B2GP-PLYP-D3(BJ) against ωB97M-V": {"on_each_member's_sign": {"agree": 4, "disagree": 0}, "on_each_pair's_order": {"agree": 6, "disagree": 0}, "mean_difference": 0.015, "mean_absolute_difference_as_percent_of_the_mean_size": 0.1, "mean_absolute_difference_in_changes_between_members_as_percent_of_their_mean_size": 1.7}, "CCSD(T) against ωB97M-V": {"on_each_member's_sign": {"agree": 4, "disagree": 0}, "on_each_pair's_order": {"agree": 6, "disagree": 0}, "mean_difference": 0.153, "mean_absolute_difference_as_percent_of_the_mean_size": 1.4, "mean_absolute_difference_in_changes_between_members_as_percent_of_their_mean_size": 2.5}}}, {"quantity": "the peak of the total cross section for ionisation by electrons, in Å²", "methods_and_checks": ["The binary-encounter-Bethe (BEB) model, on PySCF's Hartree–Fock orbitals with its threshold moved to DFT's ionisation energy, or on G₀W₀'s levels from ωB97X-D3(BJ). Both have core potentials beyond Ne. On 13 measured peak cross sections of main-group molecules (etchants, CO2 and halides of Si, Ga, Ge and Sn), BEB on Hartree–Fock's levels is off by a mean of 1.54 Å² (20.6%), and it misses the limits that were set beforehand (20% in values, 50% in their differences, and 85% of those with the right sign). On those 13, BEB on G₀W₀'s levels is off by 22.7%, and misses the limits too. On 7 more (alcohols, oxides of nitrogen and C2H2), which are too few to judge, the two are off by 12.5% and 20.6%, or 16.1% and 19.5% with a rough value for SiMe4."], "members": [{"member": "BH2(OH) (X = H)", "BEB on Hartree–Fock's levels": 4.2, "BEB on G₀W₀'s levels": 4.47}, {"member": "BMe2(OH) (X = Me)", "BEB on Hartree–Fock's levels": 9.22, "BEB on G₀W₀'s levels": 10.1}, {"member": "BF2(OH) (X = F)", "BEB on Hartree–Fock's levels": 4.86, "BEB on G₀W₀'s levels": 5.54}, {"member": "BCl2(OH) (X = Cl)", "BEB on Hartree–Fock's levels": 9.0, "BEB on G₀W₀'s levels": 9.94}], "agreement": {"BEB on G₀W₀'s levels against BEB on Hartree–Fock's levels": {"on_each_member's_sign": {"agree": 4, "disagree": 0}, "on_each_pair's_order": {"agree": 6, "disagree": 0}, "mean_difference": 0.692, "mean_absolute_difference_as_percent_of_the_mean_size": 10.2, "mean_absolute_difference_in_changes_between_members_as_percent_of_their_mean_size": 11.5}}}, {"quantity": "the mean static electronic polarisability, in Å³", "methods_and_checks": ["ωB97M-V without its VV10 term, in PySCF, with all electrons in x2c-TZVPPall and diffuse functions. The polarisability is the electronic part alone, from the dipole in small static fields. The check that follows covers only the members that are marked as within it. On 16 measured polarisabilities (of hydrides, halides, three metallocenes and OsO4), ωB97M-V is off by a mean of 0.31 Å³ (3.6%), which passes the limit of 6% that was set beforehand, as do its trends."], "members": [{"member": "BH2(OH) (X = H)", "ωB97M-V": 3.18}, {"member": "BMe2(OH) (X = Me)", "ωB97M-V": 6.72}, {"member": "BF2(OH) (X = F)", "ωB97M-V": 2.99}, {"member": "BCl2(OH) (X = Cl)", "ωB97M-V": 6.91}]}]}